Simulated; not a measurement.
{"formula": "IrVSe4", "space_group": "Cm", "property": "electric field gradients and quadrupole couplings", "method": {"name": "r²SCAN+rVV10", "program": "dft", "known_error": "These runs use's own PAW data, which differ from the ground state's."}, "notes": ["The gradients are for atoms at rest. Vzz is the tensor's principal value of largest size. A coupling is the size of eQVzz/h, for the isotope's tabulated quadrupole moment Q (Stone, IAEA, INDC(NDS)-0833, 2021). A site's number counts its element's sites in the structure's order.", "Spin–orbit coupling is left out, which can move the gradients at and beside Ir. In our tests it moved some heavy elements' by next to nothing, and Bi's in Bi₂Se₃ by over half."], "caution": "Some of these results are doubtful; see the notes after them.", "structure": {"cell": {"a": 13.05, "b": 3.512, "c": 5.777, "beta": 110.95}, "sites": [["Ir", "2a", 0, 0, 0], ["V", "2a", 0.4915, 0, 0.596], ["Se", "2a", 0.1021, 0, 0.4609], ["Se", "2a", 0.3931, 0, 0.1149], ["Se", "2a", 0.634, 0, 0.9801], ["Se", "2a", 0.8579, 0, 0.5812]], "relaxed_in": "r²SCAN+rVV10", "starting_structure": "a calculated one from the Alexandria database"}, "values": {"sites": {"Ir": {"Vzz_1e21_V_per_m2": 9.77, "asymmetry": 0.32, "Vzz_axis": "at 16° to its shortest bond (to Se)", "isotope": "191Ir", "quadrupole_coupling_size_MHz": 193, "highest_NQR_line_MHz": 98.0}, "V": {"Vzz_1e21_V_per_m2": -6.27, "asymmetry": 0.53, "isotope": "51V", "quadrupole_coupling_size_MHz": 7.88, "highest_NQR_line_MHz": 1.64}, "Se1": {"Vzz_1e21_V_per_m2": 15.1, "asymmetry": 0.85}, "Se2": {"Vzz_1e21_V_per_m2": -17.9, "asymmetry": 0.45}, "Se3": {"Vzz_1e21_V_per_m2": -19.3, "asymmetry": 0.28}, "Se4": {"Vzz_1e21_V_per_m2": 17.0, "asymmetry": 0.16}}}, "ground_state": {"method": "r²SCAN+rVV10", "program": "dft", "energy_above_hull_meV_per_atom": 8, "magnetic_order": "none"}, "notes_on_the_results": {"notes": ["By Löwdin's projections in the DFT code, Ir's d orbitals hold 7.85 electrons, and dxy + dx²−y² − (dxz + dyz)/2 − dz² is +0.13, with z along the axis of Vzz. These counts move charge from anions to cations, so they compare only between sites with like neighbours, and to about 0.03 electron. A positive imbalance makes Vzz more positive, but uneven p orbitals, which aren't counted, often outweigh it.", "The gradient at Ir is less sure than the known error says.", "At V, Se1, Se2, Se3 and Se4, a coarser mesh of k-points may change the gradient by up to a quarter, or by 0.04 × 10²¹ V/m² where it is small.", "Where the asymmetry is near 1, Vzz's sign and axis say little.", "The remaining notes are on the crystal's structure and ground state.", "The ground state's bands, in r²SCAN+rVV10, touch or overlap only slightly, and that functional can close a real gap.", "Spin–orbit coupling takes the ground state's density of states at the Fermi level from 0.06 to 0.09 per eV per atom."]}, "run_times": {"this_property": ["r²SCAN+rVV10 single point with electric field gradients (6 atoms, 3,456 k-points): 72 s on 16 vCPUs (Intel Xeon).", "r²SCAN+rVV10 single point with electric field gradients on a coarser k-mesh as a check (6 atoms, 1,536 k-points): 2.5 min on 4 vCPUs (Intel Xeon).", "r²SCAN+rVV10 single point (6 atoms, 768 k-points): 20 s on 16 vCPUs (AMD EPYC).", "Together these used 34 vCPU-minutes."]}}